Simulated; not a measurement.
{"material": "amorphous Zr₂Al₂O₇", "defect": "B in place of Al", "method": "These results are calculated by density functional theory, in the hybrid HSE06 unless a key names another functional. The film is modelled by 6 periodic cells, with no surface, which were chosen from 8 for a low energy and a wide gap. First the learned potential PET-MAD-S 1.6 quenched them from the melt at about 60 K/ps, with springs to keep hot anions from pairing. r²SCAN then aged each by keeping whichever of over 100 local disturbances lowered it, and r²SCAN+rVV10 relaxed it to zero stress. Plain r²SCAN then relaxed its atoms once more. Each site is a random Al atom of a cell. The film only relaxes about the defect, and isn't melted or annealed with it, so an impurity that was there during growth may be bonded otherwise. Our plane-wave PAW DFT code relaxed each charge at fixed volume and spin, first in r²SCAN (500 eV) from distorted starts and from the neighbouring charges' structures, and then in HSE06 (450 eV) from the best of those, at Γ. Spin–orbit coupling and zero-point motion are left out. Charged cells have Kumagai and Oba's correction, and vertical levels that of Gake et al., both in our own code, with the film's dielectric constants from perturbation theory in r²SCAN, at Γ in one to three of its cells.", "known_error": "In our tests, mostly on vacancies, H and main-group guests in oxides and nitrides, a site's thermodynamic level in HSE06 moved by 0.05 eV in VASP at the same structures (root mean square), by 0.2 in a cell four times as large, and by 0.2 with 60% more starts, which moved a mean of six sites by 0.1. Most hardly moved, and a few by 1 eV or more. Those starts moved HSE06's vertical levels by 0.4 eV, and formation energies in both HSE06 and r²SCAN by 0.2, apart from two sites in Si₃N₄. Where we compared them, HSE06's gaps of such cells lay from about 1.5 eV under measured ones (SiO₂ and AlN) to about 1 over (Nb₂O₅), so whether a level near an edge is in a real film's gap isn't settled.", "check_against_measurements": "In HSE06, eleven vertical levels in amorphous oxides were 0.9 eV from measured absorption, photoemission and detrapping energies (root mean square), which misses our bar of 0.6, though an absorption also has the attraction that these leave out. The error in a change was 1.2 eV, against 2.1 for predicting none. HSE06's thermodynamic levels in two silicate glasses failed against redox potentials in melts: under 80% of pairs were in order, and changes were worse than predicting none. A melt compensates each charge and these cells don't, and the errors follow the defect's charge, by about 1 eV for each unit.", "definitions": "A level is the Fermi level at which two relaxed charges are equal in energy, whatever barrier lies between them. A vertical level keeps the atoms of its first charge, and has no attraction between electron and hole. Each method's edges are its own highest filled and lowest empty levels of the same cell with nothing added. They can be tail states, and they and the film's own traps can lie on the miscoordinated atoms that a fast quench leaves. U is the level at which a charge gains an electron less that at which it loses one. It is given only at sites where every carrier is on or beside the defect, and the spin on the B changes in both steps with no bond between anions made or broken, so its mean needn't be the difference of the mean levels. A carrier counts as spread if under about half of it lies in a sphere of 15 atoms' volume. So small a cell can't hold a shallow, hydrogen-like state. A state with no unpaired electron is spin-restricted. Each method has its own state of each charge, which is the lowest that it found, except that one with a spread carrier has to be 0.7 eV lower to count, and one with a carrier trapped elsewhere 0.5 eV. Charges that weren't tried can be lower, as the film itself can trap further carriers. A bond is any contact within 0.45 Å of the covalent radii's sum that no third atom bridges at over 80°. Formation energies have the Fermi level at the method's own valence edge, and exchange atoms with α-rhombohedral B and fcc Al. They leave out what the glass itself gained, where undoing the defect shows a gain. If the B held all the change, its formal valence would be the charge plus 3. An atom's spin or share is that in its Voronoi cell.", "charges_tried": ["+1", "0", "−1"], "site": "3 of 6", "place_angstrom": [10.27, 1.46, 7.39], "bonds_of_the_Al_that_was_there_in_r2scan": "O at 1.81, O at 1.85, O at 1.87, O at 1.92, O at 1.99, O at 1.99 Å", "the_host_cells_atoms_by_number_of_bonds_in_r2scan": {"Al": {"4": 6, "5": 11, "6": 3}, "O": {"2": 1, "3": 41, "4": 27, "5": 1}, "Zr": {"6": 5, "7": 9, "8": 6}}, "structure_before_relaxing_made_from_the_r2scan_host": {"lattice_angstrom": [[10.714, -0.112, -0.117], [-0.111, 10.955, 0.181], [-0.117, 0.184, 10.579]], "positions_angstrom": {"Al1": [8.22, 5.97, 4.53], "Al2": [-0.12, 9.54, 8.45], "Al3": [1.67, 11.92, 8.99], "Al4": [3.03, 5.37, 9.95], "Al5": [2.36, 6.04, 5.57], "Al6": [3.88, 1.42, 3.73], "Al7": [2.24, 8.37, 7.06], "Al8": [3.09, 9.42, 4.25], "Al9": [5.32, 5.04, 1.35], "Al10": [0.44, 10.5, 5.94], "Al11": [8.19, 6.18, 1.5], "Al12": [6.21, 10.92, 4.42], "Al13": [10.07, 7.25, 6.2], "Al14": [9.05, 4.87, 7.51], "Al15": [2.43, 8.72, 9.98], "Al16": [0.48, 9.7, 2.77], "Al17": [6.4, 0.67, 9.99], "Al18": [9.58, 0.92, 4.0], "Al19": [8.04, 8.99, 10.18], "O20": [3.46, 7.43, 6.14], "O21": [1.35, 4.75, 6.34], "O22": [5.18, 2.95, 7.46], "O23": [4.55, 4.38, 10.53], "O24": [7.58, 3.0, 1.59], "O25": [10.49, 10.19, 4.18], "O26": [0.03, 1.33, 9.42], "O27": [7.52, 8.66, 8.51], "O28": [3.18, 10.85, 3.2], "O29": [9.52, 5.05, 0.88], "O30": [9.71, 9.64, 9.77], "O31": [1.08, 7.31, 6.11], "O32": [3.54, 7.08, 9.63], "O33": [7.69, 10.77, 10.78], "O34": [8.66, 0.64, 7.5], "O35": [5.28, 4.23, 2.88], "O36": [8.04, 10.95, 4.48], "O37": [4.25, 8.09, 3.63], "O38": [9.62, 4.55, 9.16], "O39": [3.62, 9.01, 1.01], "O40": [9.45, 2.41, 0.06], "O41": [1.24, 5.3, 9.75], "O42": [9.86, 9.13, 6.68], "O43": [9.32, 5.28, 5.77], "O44": [4.66, 10.03, 5.07], "O45": [3.22, 2.28, 2.34], "O46": [9.79, 1.19, 2.27], "O47": [10.56, 1.17, 5.52], "O48": [6.85, 3.41, 5.56], "O49": [5.54, 9.14, 7.09], "O50": [0.85, 3.25, 1.36], "O51": [8.86, 7.26, 0.18], "O52": [2.43, 5.87, 3.78], "O53": [8.99, 2.66, 4.07], "O54": [9.31, 3.02, 7.04], "O55": [4.94, 0.8, 0.14], "O56": [1.74, 8.62, 3.27], "O57": [7.41, 7.53, 2.46], "O58": [2.77, 5.2, 1.28], "O59": [2.07, 10.51, 10.01], "O60": [8.18, 5.06, 3.06], "O61": [6.55, 6.13, 5.12], "O62": [6.73, 2.38, 9.48], "O63": [6.9, 5.35, 0.56], "O64": [1.14, 8.31, 8.6], "O65": [1.11, 2.54, 7.71], "O66": [3.78, 1.5, 5.49], "O67": [9.22, 7.45, 4.58], "O68": [6.28, -2.27, 10.36], "O69": [6.42, 0.61, 5.99], "O70": [7.17, 8.8, 5.33], "O71": [0.19, 4.42, 3.54], "O72": [3.35, 1.3, 7.99], "O73": [9.58, 9.36, 1.94], "O74": [1.88, 2.93, 4.71], "O75": [3.47, 9.21, 8.28], "O76": [1.38, 7.54, 0.54], "O77": [9.65, 6.64, 7.86], "O78": [4.77, 6.65, 1.66], "O79": [1.06, -0.05, 1.41], "O80": [2.39, 2.13, 10.19], "O81": [5.61, 6.62, 7.51], "O82": [6.43, 9.87, 2.97], "O83": [0.66, 10.96, 7.73], "O84": [7.36, 4.45, 8.02], "O85": [3.86, 4.81, 5.86], "O86": [3.2, 4.16, 8.53], "O87": [5.94, 11.2, 8.5], "O88": [2.13, 9.81, 5.86], "O89": [5.67, 1.46, 3.52], "Zr90": [3.04, 0.32, 0.98], "Zr91": [10.71, 3.5, 5.26], "Zr92": [9.77, 0.45, 11.0], "Zr93": [5.72, 4.83, 6.61], "Zr94": [4.5, 0.0, 6.83], "Zr95": [7.2, 2.18, 7.24], "Zr96": [2.76, 7.1, 2.16], "Zr97": [7.54, 9.91, 7.02], "Zr98": [5.23, 8.06, 8.8], "Zr99": [9.63, 3.32, 2.13], "Zr100": [2.14, 3.94, 2.8], "Zr101": [8.36, 9.04, 3.54], "Zr102": [10.45, 6.58, 9.86], "Zr103": [5.53, 8.5, 1.83], "Zr104": [5.37, 7.84, 5.46], "Zr105": [7.83, 4.01, 10.19], "Zr106": [4.36, 2.7, 9.4], "Zr107": [0.49, 3.38, 9.95], "Zr108": [6.79, 3.18, 3.46], "Zr109": [2.87, 3.12, 6.61], "B110": [10.27, 1.46, 7.39]}}, "gap_in_hse06_ev": 5.06, "gap_in_r2scan_ev": 3.94, "levels": [{"charges": "+1/0", "above_valence_edge_in_hse06_ev": 0.94, "below_conduction_edge_in_hse06_ev": 4.12, "above_valence_edge_in_r2scan_ev": 0.21, "notes_on_hse06": ["Here a carrier lies mainly on the film's atoms beyond the defect's first neighbours at charge +1, in a trap that the film has anyway or that the defect made."]}, {"charges": "0/−1", "above_valence_edge_in_hse06_ev": 4.5, "below_conduction_edge_in_hse06_ev": 0.57, "above_valence_edge_in_r2scan_ev": 3.7, "notes_on_hse06": ["Here a carrier lies mainly on the film's atoms beyond the defect's first neighbours at charge −1, in a trap that the film has anyway or that the defect made."]}], "states_in_hse06": [{"charge": "+1", "unpaired_electrons": 1, "carriers": "some trapped elsewhere in the film", "lowest_of_the_charges_tried_at_fermi_levels": "below 0.94 eV", "formation_energy_in_r2scan_ev": 2.69, "correction_included_in_hse06_ev": 0.04, "bonds_of_the_added_B": "O at 1.35, O at 1.36, O at 1.39 Å", "atoms_with_most_spin": [{"atom": "O74", "spin": 0.51, "from_the_added_atom_angstrom": 3.8, "bonds": "Zr at 2.10, Zr at 2.13, Zr at 2.43 Å"}, {"atom": "O21", "spin": 0.49, "from_the_added_atom_angstrom": 4.1, "bonds": "Al at 1.84, Zr at 2.06, Zr at 2.31 Å"}], "other_minima": [{"uncorrected_energy_over_this_in_hse06_ev": 0.05, "unpaired_electrons": 1}, {"uncorrected_energy_over_this_in_hse06_ev": 0.16, "unpaired_electrons": 1}], "unpaired_electrons_tried_in_either_method": [1], "starts": {"HSE06": 3, "r²SCAN": 10}, "largest_force_ev_per_angstrom": 0.017, "relaxed_positions_of_atoms_that_moved_over_0.15_angstrom": {"Al2": [-0.02, 9.66, 8.5], "Al10": [0.54, 10.58, 6.05], "Al13": [10.11, 7.45, 6.24], "Al14": [8.88, 5.13, 7.54], "O25": [10.75, 10.49, 4.24], "O26": [0.2, 1.26, 9.67], "O43": [9.2, 5.14, 5.8], "O45": [3.15, 2.39, 2.59], "O47": [10.36, 1.21, 5.71], "O54": [9.14, 2.81, 6.91], "O65": [1.2, 2.66, 7.92], "O73": [9.63, 9.38, 2.13], "O74": [1.75, 3.07, 4.95], "O83": [0.91, 10.92, 7.74], "Zr91": [10.49, 3.53, 5.25], "Zr95": [6.98, 2.17, 7.26], "Zr107": [0.41, 3.33, 9.82], "Zr109": [2.85, 3.11, 6.77], "B110": [9.5, 1.51, 6.76]}}, {"charge": "0", "unpaired_electrons": 0, "lowest_of_the_charges_tried_at_fermi_levels": "above 0.94 eV and below 4.50 eV", "formation_energy_in_r2scan_ev": 2.89, "bonds_of_the_added_B": "O at 1.35, O at 1.36, O at 1.39 Å", "other_minima": [{"uncorrected_energy_over_this_in_hse06_ev": 0.33, "unpaired_electrons": 0}], "unpaired_electrons_tried_in_either_method": [0], "starts": {"HSE06": 2, "r²SCAN": 8}, "largest_force_ev_per_angstrom": 0.027, "relaxed_positions_of_atoms_that_moved_over_0.15_angstrom": {"Al13": [10.08, 7.4, 6.23], "Al14": [8.95, 5.07, 7.52], "O25": [10.72, 10.45, 4.24], "O26": [0.21, 1.24, 9.67], "O47": [10.37, 1.18, 5.71], "O54": [9.19, 2.85, 6.88], "O65": [1.19, 2.63, 7.89], "O73": [9.63, 9.38, 2.1], "O74": [1.74, 2.88, 4.78], "O83": [0.9, 10.87, 7.74], "Zr95": [7.02, 2.2, 7.25], "Zr107": [0.45, 3.31, 9.81], "B110": [9.52, 1.54, 6.74]}}, {"charge": "−1", "unpaired_electrons": 1, "carriers": "some trapped elsewhere in the film", "lowest_of_the_charges_tried_at_fermi_levels": "above 4.50 eV", "formation_energy_in_r2scan_ev": 6.59, "correction_included_in_hse06_ev": 0.15, "bonds_of_the_added_B": "O at 1.35, O at 1.36, O at 1.39 Å", "atoms_with_most_spin": [{"atom": "Zr104", "spin": 0.35, "from_the_added_atom_angstrom": 6.4, "bonds": "O at 2.08, O at 2.11, O at 2.12, O at 2.13, O at 2.22, O at 2.33, O at 2.45 Å"}, {"atom": "Zr93", "spin": 0.31, "from_the_added_atom_angstrom": 5.1, "bonds": "O at 2.01, O at 2.04, O at 2.10, O at 2.13, O at 2.23, O at 2.31 Å"}], "other_minima": [{"uncorrected_energy_over_this_in_hse06_ev": 0.33, "unpaired_electrons": 1}], "unpaired_electrons_tried_in_either_method": [1], "starts": {"HSE06": 3, "r²SCAN": 11}, "largest_force_ev_per_angstrom": 0.032, "relaxed_positions_of_atoms_that_moved_over_0.15_angstrom": {"Al14": [8.95, 5.06, 7.49], "O25": [10.72, 10.46, 4.24], "O26": [0.21, 1.24, 9.67], "O38": [9.63, 4.51, 9.0], "O47": [10.34, 1.18, 5.71], "O54": [9.19, 2.88, 6.85], "O65": [1.18, 2.61, 7.89], "O73": [9.61, 9.4, 2.1], "O74": [1.72, 2.85, 4.77], "O83": [0.89, 10.87, 7.74], "Zr93": [5.65, 4.92, 6.46], "Zr95": [6.97, 2.25, 7.22], "Zr107": [0.46, 3.31, 9.8], "B110": [9.5, 1.56, 6.74]}}]}